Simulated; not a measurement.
{"formula": "Gd2Si2O7", "space_group": "P2_1/c", "property": "electronic permittivity and Born charges", "method": {"name": "HSE06 perturbation theory, with the ions held, on the structure from r²SCAN, in its magnetic order", "program": "dft", "known_error": "In our tests of HSE06 on 15 magnetic insulators, beside four in which it gave no value or didn't finish, the electronic permittivity was typically 6% from the measured one, and no crystal's mean error was much over 10%, except in two compounds of Eu, whose values were 20 and 51% too high."}, "notes": ["The indices and the reflectance, at normal incidence, hold well below the gap and above the vibrations, and the polarisability is by Clausius and Mossotti's relation. A single permittivity is a mean over directions, and the single index and the reflectance follow from the mean electronic permittivity. The principal indices are listed lowest first, and the birefringence is their spread.", "Tensors have x along a and y in the plane of a and b, and a Born tensor is that of the atom at its site's listed position, with a row for each direction of the field. An element's sites are numbered in the structure's order.", "The structure's stability wasn't tested in HSE06.", "The remaining notes are on the crystal's structure and ground state.", "The measured crystal that matches it was made under high pressure, and may be only metastable at normal pressure.", "A real form can lie above another if it is made at high pressure or temperature. DFT can also misrank two forms, as r²SCAN puts rutile above anatase, and hcp Co above bcc.", "The gap in r²SCAN is typically 20 to 30% too narrow, by our tests.", "r²SCAN can choose the wrong magnetic order, or give one to a crystal that really has none."], "caution": "The crystal's structure or ground state is in some doubt; see the notes after the results.", "structure": {"cell": {"a": 6.561, "b": 6.658, "c": 12.551, "beta": 107.79}, "sites": [["Gd", "4e", 0.0284, 0.1084, 0.3624], ["Gd", "4e", 0.3483, 0.1783, 0.1545], ["Si", "4e", 0.2098, 0.5766, 0.3894], ["Si", "4e", 0.3967, 0.674, 0.085], ["O", "4e", 0.0033, 0.7217, 0.3328], ["O", "4e", 0.1619, 0.108, 0.9601], ["O", "4e", 0.2241, 0.0113, 0.5487], ["O", "4e", 0.2901, 0.6685, 0.6505], ["O", "4e", 0.2972, 0.5092, 0.2873], ["O", "4e", 0.3742, 0.0901, 0.341], ["O", "4e", 0.4074, 0.7167, 0.4683]], "relaxed_in": "r²SCAN", "starting_structure": "a measured one from the Crystallography Open Database"}, "values": {"electronic_permittivity": 3.35, "refractive_index": 1.83, "principal_refractive_indices": [1.817, 1.827, 1.846], "birefringence": 0.029, "reflectance_below_the_gap": 0.086, "electronic_polarisability_Å3_per_formula_unit": 13.7, "electronic_permittivity_tensor": [[3.36, 0, 0.03], [0, 3.3, 0], [0.03, 0, 3.38]], "born_charges_e": [{"site": "Gd1", "mean": 3.9, "tensor": [[4.18, 0.23, 0.15], [0.21, 3.64, 0.09], [0.14, 0.18, 3.88]]}, {"site": "Gd2", "mean": 4.0, "tensor": [[3.87, -0.29, -0.07], [-0.15, 3.97, -0.01], [-0.03, -0.01, 4.15]]}, {"site": "Si1", "mean": 3.13, "tensor": [[3.05, -0.17, -0.05], [0.06, 3.12, -0.31], [0.02, -0.1, 3.21]]}, {"site": "Si2", "mean": 3.25, "tensor": [[3.22, 0.09, 0.17], [0.12, 3.24, 0], [0.1, -0.17, 3.29]]}, {"site": "O1", "mean": -2.08, "tensor": [[-2.34, 0.4, -0.11], [0.3, -2.03, 0.07], [-0.11, 0.02, -1.87]]}, {"site": "O2", "mean": -2.03, "tensor": [[-1.42, 0.41, -0.05], [0.4, -2.38, -0.15], [-0.05, -0.12, -2.28]]}, {"site": "O3", "mean": -2.13, "tensor": [[-2.01, 0.19, -0.11], [0.22, -2.28, 0.24], [-0.1, 0.18, -2.1]]}, {"site": "O4", "mean": -2.02, "tensor": [[-1.93, 0.08, 0.07], [0.06, -2.55, 0.21], [0.08, 0.17, -1.57]]}, {"site": "O5", "mean": -2.02, "tensor": [[-2.26, 0.05, 0.04], [0.1, -1.6, -0.07], [0.04, -0.09, -2.21]]}, {"site": "O6", "mean": -2.05, "tensor": [[-2.57, -0.16, -0.17], [-0.14, -1.45, 0], [-0.15, -0.01, -2.12]]}, {"site": "O7", "mean": -1.94, "tensor": [[-1.78, -0.07, 0.13], [-0.13, -1.67, -0.6], [0.06, -0.69, -2.37]]}]}, "ground_state": {"method": "r²SCAN", "program": "dft", "energy_above_hull_meV_per_atom": 12, "magnetic_order": "ferrimagnetic", "kind_of_order_is_decided_in_this_method": false}, "notes_on_the_results": {"notes": ["The remaining notes are on the crystal's structure and ground state.", "The crystal lies 12 meV per atom above another structure of this formula, a measured one (COD 8103805) in space group P-1.", "The magnetic order is undecided, since the lowest states are too close to rank with confidence. Its opposed Gd moments are equal, as in an antiferromagnet, and it counts as ferrimagnetic only because no symmetry relates their sites."]}, "run_times": {"this_property": ["HSE06 single point (44 atoms, 9 k-points, spin-polarised): 73 s on 16 vCPUs (AMD EPYC).", "HSE06 DFPT permittivity and Born charges with their ground state (44 atoms, 9 k-points, spin-polarised): 20 min on 32 vCPUs (AMD EPYC).", "Together these used 11 vCPU-hours."]}}